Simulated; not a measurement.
{"formula": "InN", "space_group": "P6_3mc", "property": "lattice thermal conductivity", "of": {"temperature_K": 300}, "method": {"name": "the phonons' Boltzmann equation with three-phonon, four-phonon and isotope scattering but none by electrons, and wave-like tunnelling between branches, on forces from r²SCAN", "program": "The DFT code, phono3py 4.13 and FourPhonon 1.3, with our own scripts for the force constants and the isotopes' scattering", "known_error": "In our test of r²SCAN near 300 K on 44 crystals that are bonded in three dimensions, it lay typically 13% above single crystals' measured values and 50% above polycrystals', and one in ten was off by a factor of 2. None of those was a metal or a magnet, or held hydrogen. Our tests used an earlier version of our scripts."}, "notes": ["The conductivity is a mean over directions, for the perfect lattice as it is at 0 K, whether or not that survives to this temperature.", "The force constants were fitted to the forces in 108 randomly displaced supercells, without the long-range forces of Born charges, which need a gap.", "In r²SCAN the crystal has no gap, or one of under 0.1 eV. Heat that electrons carry, which is most of a good metal's, is left out, and so is their scattering of phonons. In our test, InAs, InSb and black phosphorus, whose calculated gaps are under 0.1 eV, came within 13% of their measured conductivities. Cu, TiC and θ-TaN came within 15% of the lattice's part in published calculations that have that scattering, but W was 4 times as high. Al was about 2 to 3.5 times as high as published even without it.", "The strongest bonds set the cubic forces' share, which says little of a loosely held atom.", "The carriers' medians are weighted by the heat that each mode carries, and that of the free path needn't be the product of the other two. These medians follow whichever modes still carry the heat, so more scattering can raise them.", "Branches are counted from the lowest at each wavevector.", "The phonons' mesh has 3,971 wavevectors, and a listed mode's share of the heat is that of all its equivalent wavevectors together. The modes nearest Γ also stand for the longer waves that the mesh misses, so their shares, and those of the lowest frequencies, depend on the mesh.", "The grains' walls are taken to scatter every phonon.", "The heat capacity and the diffusivity too are the vibrations' alone.", "The supercells' electrons are smeared by 0.2 eV, which weakens any anomaly that comes from the Fermi surface.", "Wavevectors q are in the reciprocal axes of the conventional cell."], "caution": "The crystal's structure or ground state is in some doubt; see the notes after the results.", "structure": {"cell": {"a": 3.548, "c": 5.722}, "sites": [["In", "2b", "1/3", "2/3", 0], ["N", "2b", "1/3", "2/3", 0.3794]], "relaxed_in": "r²SCAN", "starting_structure": "a measured one from the Crystallography Open Database"}, "values": {"conductivity_W_per_m_K": 120, "conductivity_by_axis_W_per_m_K": {"a": 110, "b": 110, "c": 130}, "isotopically_pure_conductivity_W_per_m_K": 120, "conductivity_in_100_nm_grains_W_per_m_K": 37, "lattice_thermal_diffusivity_mm2_per_s": 56, "isochoric_heat_capacity_MJ_per_m3_K": 2.07, "heat_carriers": {"median_free_path_nm": 270, "median_speed_km_per_s": 2.7, "median_lifetime_ps": 75, "percent_of_heat_capacity_that_carries_half_the_heat": 4.1}, "frequency_below_which_heat_is_carried_cm-1": {"50%": 94, "90%": 161}, "percent_of_heat_by_frequency_cm-1": {"0 to 20": 2, "20 to 40": 13, "40 to 60": 15, "60 to 80": 12, "80 to 100": 12, "100 to 120": 9, "120 to 140": 14, "140 to 160": 13, "160 to 180": 5, "180 to 200": 2, "over 200": 4}, "percent_of_heat_by_branch": {"1": 17, "2": 22, "3": 22, "4": 16, "5": 19, "6": 2, "7 to 12": 2}, "modes_that_carry_the_most_heat": [{"branch": 3, "at": "q = (1/19, 0, 0)", "equivalent_wavevectors": 6, "frequency_cm-1": 32, "speed_km_per_s": 5.5, "lifetime_ps": 810, "percent_of_heat": 3.9}, {"branch": 3, "at": "q = (1/19, 0, 1/11)", "equivalent_wavevectors": 12, "frequency_cm-1": 40, "speed_km_per_s": 5.2, "lifetime_ps": 410, "percent_of_heat": 3.0}, {"branch": 3, "at": "q = (0, 0, 1/11)", "equivalent_wavevectors": 2, "frequency_cm-1": 27, "speed_km_per_s": 5.2, "lifetime_ps": 1100, "percent_of_heat": 1.7}, {"branch": 3, "at": "q = (1/19, 0, 2/11)", "equivalent_wavevectors": 12, "frequency_cm-1": 62, "speed_km_per_s": 5.3, "lifetime_ps": 210, "percent_of_heat": 1.2}, {"branch": 2, "at": "q = (1/19, 0, 0)", "equivalent_wavevectors": 6, "frequency_cm-1": 16, "speed_km_per_s": 2.7, "lifetime_ps": 980, "percent_of_heat": 1.2}, {"branch": 3, "at": "q = (1/19, 1/19, 1/11)", "equivalent_wavevectors": 12, "frequency_cm-1": 60, "speed_km_per_s": 5.2, "lifetime_ps": 190, "percent_of_heat": 1.2}, {"branch": 2, "at": "q = (1/19, 0, 1/11)", "equivalent_wavevectors": 12, "frequency_cm-1": 21, "speed_km_per_s": 2.7, "lifetime_ps": 570, "percent_of_heat": 1.2}, {"branch": 1, "at": "q = (1/19, 0, 1/11)", "equivalent_wavevectors": 12, "frequency_cm-1": 21, "speed_km_per_s": 3.0, "lifetime_ps": 440, "percent_of_heat": 1.1}], "heat_capacity_weighted_anharmonic_linewidth_percent_of_frequency": 0.22, "cubic_forces_at_classical_thermal_displacements_percent_of_harmonic": 17, "four_phonon_percent_of_heat_carrying_phonons_scattering": 10, "tunnelling_percent_of_conductivity": 0}, "measured": ["Measured: thermal conductivity 1.2 W/(cm K).", "Measured: thermal conductivity 120 W/(m K) (295 K).", "Measured: thermal conductivity 1 W/(cm K) (wurtzite, 300 K).", "Measured: thermal conductivity 1 W/(cm K), or 100 W/(m K) (wurtzite, 300 K).", "Measured: thermal conductivity 1.2 W/(cm K), or 120 W/(m K)."], "ground_state": {"method": "r²SCAN", "program": "dft", "energy_above_hull_meV_per_atom": 0, "magnetic_order": "none"}, "notes_on_the_results": {"notes": ["The isotopes' scattering is by Tamura's formula, with each atom's density of modes from our own sum over 83,333 wavevectors, in place of phono3py's widths.", "The conductivity would be 15% higher without four-phonon scattering, and 7% lower in the relaxation-time approximation.", "Our own correction for the longest sound waves, which phono3py's mesh samples poorly, gives 6% of the conductivity.", "A separate calculation of its harmonic spectrum, by frozen waves, found no imaginary mode at its own wavevectors.", "The remaining notes are on the crystal's structure and ground state.", "In r²SCAN, a gap as narrow as this crystal's is often half the real one, or less."]}, "run_times": {"this_property": ["Drawing of randomly displaced supercells: 1 s on 4 vCPUs (AMD EPYC).", "r²SCAN single point, 86 runs: from 6 s (16 atoms, 80 k-points) to 74 s (32 atoms, 96 k-points) on 16 vCPUs, summing to 23 min.", "r²SCAN single point, 26 runs: from 14 s (16 atoms, 4×4×4 k-mesh) to 34 s (20 atoms, 48 k-points) on 4 vCPUs, summing to 10 min.", "phono3py and FourPhonon, phonon Boltzmann transport with three-phonon scattering and randomly sampled four-phonon processes, after a fit of force constants to given forces (4 atoms, 3,971 three-phonon q-points): 4.8 min on 16 vCPUs (AMD EPYC).", "Together these used 8.1 vCPU-hours."]}}